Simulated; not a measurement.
{"formula": "Mg3Ru", "space_group": "Pmmn", "property": "plasma frequency and Fermi velocity", "method": {"name": "r²SCAN", "program": "The DFT code and BoltzTraP2 26.3.1", "known_error": "In our tests on 28 metals, its plasma frequencies missed the measured ones by 13% in the median and were mostly too high, most of all in the magnets Fe and FeSn, at 1.7 and 2.6 times the measured."}, "notes": ["BoltzTraP2 interpolated the bands from 630 irreducible k-points. The sums over the Fermi surface are at 300 K, without spin–orbit coupling. The plasma frequency is Drude's, unscreened. All electrons are taken to have one mean free path λ, which isn't calculated. Correlations that make electrons heavier are left out."], "structure": {"origin_choice": 2, "cell": {"a": 4.645, "b": 5.686, "c": 5.208}, "sites": [["Mg", "2a", 0.25, 0.25, 0.1313], ["Mg", "4e", 0.25, 0.5008, 0.6614], ["Ru", "2b", 0.25, 0.75, 0.1591]], "relaxed_in": "r²SCAN", "starting_structure": "a calculated one from the Open Quantum Materials Database"}, "values": {"plasma_frequency_eV": 2.85, "rms_fermi_velocity_1e5_m_per_s": 3.88, "resistivity_times_mean_free_path_1e-16_ohm_m2": 25.7, "lowest_plasma_frequency_eV": 2.56, "highest_plasma_frequency_eV": 3.06, "resistivity_times_mean_free_path_along_best_axis_1e-16_ohm_m2": 22.6, "resistivity_times_mean_free_path_along_worst_axis_1e-16_ohm_m2": 30.3}, "ground_state": {"method": "r²SCAN", "program": "dft", "energy_above_hull_meV_per_atom": 86, "magnetic_order": "none"}, "notes_on_the_results": {"notes": ["The plasma frequency is 3.06 eV along a, 2.92 along b and 2.56 along c, with a root mean square of 2.85. On their own k-mesh, these sums have 0.36 states per eV and atom at the Fermi level.", "The resistivity times λ is 22.6 × 10⁻¹⁶ Ω m² along a, 25.5 along b and 30.3 along c, with a harmonic mean of 25.7."]}, "run_times": {"this_property": ["r²SCAN single point with band energies (8 atoms, 300 k-points, bands at 100 k-points): 13 s on 4 vCPUs (AMD EPYC).", "r²SCAN single point with band energies, 4 runs (8 atoms, 300 k-points): from 7 s (bands at 250 k-points) to 11 s (bands at 320 k-points) on 16 vCPUs (AMD EPYC), summing to 35 s.", "BoltzTraP2, band interpolation and Boltzmann transport, 3 runs (8 atoms, 4 bands): from 5 s (100 irreducible k-points) to 7 s (630 irreducible k-points) on 4 vCPUs (AMD EPYC), summing to 17 s.", "Together these used 11 vCPU-minutes."]}}